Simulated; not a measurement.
{"formula": "CoIr", "space_group": "Pmma", "property": "electric field gradients and quadrupole couplings", "method": {"name": "r²SCAN", "program": "dft", "known_error": "These runs use the DFT code's usual PAW data, as the ground state did."}, "notes": ["The gradients are for atoms at rest. Vzz is the tensor's principal value of largest size. A coupling is the size of eQVzz/h, for the isotope's tabulated quadrupole moment Q (Stone, IAEA, INDC(NDS)-0833, 2021).", "Spin–orbit coupling is left out, which can move the gradients at and beside Ir. In our tests it moved some heavy elements' by next to nothing, and Bi's in Bi₂Se₃ by over half.", "The gradients are those of the magnetic state, whose order, uneven filling of the orbitals or slight distortion can give a site a gradient or an asymmetry that the structure's symmetry forbids. Where it makes a site's atoms differ, the largest is given. An NQR line leaves out the hyperfine field of that order, which would split it.", "The remaining notes are on the crystal's structure and ground state.", "r²SCAN puts the magnetic metals Cr, Fe and Co too low in energy beside many of their compounds, so one that has been made can seem unstable, most of all where that element is among its competing phases.", "r²SCAN can give a metal moments that are too large, or that the real one lacks, and can choose the wrong order."], "caution": "Some of these results are doubtful; see the notes after them.", "values": {"sites": {"Co": {"Vzz_1e21_V_per_m2": 1.55, "asymmetry": 0.57, "isotope": "59Co", "quadrupole_coupling_size_MHz": 15.7, "highest_NQR_line_MHz": 3.26}, "Ir": {"Vzz_1e21_V_per_m2": -8.45, "asymmetry": 0.53, "Vzz_axis": "along b (towards a neighbouring Ir)", "isotope": "191Ir", "quadrupole_coupling_size_MHz": 167, "highest_NQR_line_MHz": 87.2}}}, "structure": {"cell": {"a": 4.177, "b": 2.696, "c": 4.488}, "sites": [["Co", "2e", 0.25, 0, 0.1616], ["Ir", "2f", 0.25, 0.5, 0.6789]], "relaxed_in": "r²SCAN", "starting_structure": "a calculated one from the Open Quantum Materials Database"}, "ground_state": {"method": "r²SCAN", "program": "dft", "energy_above_hull_meV_per_atom": 39, "magnetic_order": "antiferromagnetic"}, "notes_on_the_results": {"notes": ["By Löwdin's projections in the DFT code, Ir's d orbitals hold 8.00 electrons, and dxy + dx²−y² − (dxz + dyz)/2 − dz² is −0.03, with z along the axis of Vzz. These counts move charge from anions to cations, so they compare only between sites with like neighbours, and to about 0.03 electron. A positive imbalance makes Vzz more positive, but uneven p orbitals, which aren't counted, often outweigh it.", "The gradient at Ir is less sure than the known error says.", "At Co, a coarser mesh of k-points may change the gradient by up to a quarter, or by 0.04 × 10²¹ V/m² where it is small.", "The remaining notes are on the crystal's structure and ground state.", "Another structure of this formula, one from the Materials Project in space group P-6m2, lies 28 meV per atom below the crystal."]}, "run_times": {"this_property": ["r²SCAN single point with electric field gradients (8 atoms, 3,990 k-points, spin-polarised): 32 s on 16 vCPUs (Intel Xeon).", "r²SCAN single point with electric field gradients on a coarser k-mesh as a check (8 atoms, 1,760 k-points, spin-polarised): 32 s on 16 vCPUs (Intel Xeon).", "r²SCAN single point (8 atoms, 832 k-points, spin-polarised): 24 s on 16 vCPUs (AMD EPYC).", "Together these used 23 vCPU-minutes."]}}